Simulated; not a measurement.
{"formula": "Os2Si3", "space_group": "Pbcn", "property": "relaxed structure and ground state", "method": {"name": "PBEsol", "program": "dft", "in_general": "The crystal is relaxed with density functional theory in a plane-wave PAW code, using PBEsol, a GGA functional, with spin. DFT starts from a learned potential's guess (PET-MAD or PET-OMat) where that lies near the starting structure, and from the starting structure too where the guess goes far. A few collinear magnetic orders are tried wherever a moment survives, and the relaxation keeps the starting symmetry unless such an order lowers it. All this is at 0 K, for perfectly ordered crystals, without zero-point energy, spin–orbit coupling, a Hubbard U or long-range dispersion forces."}, "structure": {"cell": {"a": 11.133, "b": 8.965, "c": 5.574}, "sites": [["Os", "4c", 0, 0.0383, 0.25], ["Os", "4c", 0, 0.5759, 0.25], ["Os", "8d", 0.2454, 0.1867, 0.2361], ["Si", "8d", 0.0737, 0.2056, 0.9435], ["Si", "8d", 0.1299, 0.3921, 0.3943], ["Si", "8d", 0.1815, 0.0632, 0.5891]], "relaxed_in": "PBEsol", "starting_structure": "a calculated one from the Materials Project", "before_relaxation": {"space_group": "Pbcn", "cell": {"a": 11.195, "b": 8.966, "c": 5.598}, "sites": [["Os", "4c", 0, 0.0371, 0.25], ["Os", "4c", 0, 0.577, 0.25], ["Os", "8d", 0.2448, 0.1872, 0.2374], ["Si", "8d", 0.0745, 0.2043, 0.9418], ["Si", "8d", 0.1312, 0.3951, 0.397], ["Si", "8d", 0.1809, 0.0633, 0.5894]]}}, "values": {"volume_Å3_per_atom": 13.91, "density_g_per_cm3": 11.1, "formation_energy_eV_per_atom": -0.499, "band_gap_eV": 0.83, "least_direct_gap_eV": 0.83, "magnetic_order": "none"}, "notes_on_the_results": {"notes": ["Relaxed Os₂Si₃: space group Pbcn, 40 atoms in the primitive cell, 13.91 Å³ per atom, 11.10 g/cm³", "Neighbours: Os1 has 8 Si at 2.39 to 2.78 Å and 4 Os (2 at 2.87 and 2 at 3.04 Å). Os2 has 6 Si (2 at 2.33, 2 at 2.38 and 2 at 2.47 Å) and 4 Os (2 at 3.00 and 2 at 3.10 Å). Os3 has 7 Si at 2.37 to 2.52 Å and 4 Os (1 at 3.00, 2 at 3.01 and 1 at 3.04 Å). Si1 has 5 Os at 2.38 to 2.57 Å and 3 Si (1 at 2.64, 1 at 2.71 and 1 at 2.81 Å). Si2 has 4 Os at 2.33 to 2.47 Å and 2 Si at 2.73 and 2.82 Å. Si3 has 5 Os at 2.37 to 2.78 Å and 4 Si at 2.64 to 2.82 Å.", "Formation energy: −0.499 eV per atom, from hcp Os (space group P6_3/mmc) and Si (space group Fd-3m).", "Magnetism: no moments survive from a start with parallel spins.", "Band gap (PBEsol): 0.83 eV, direct, at Γ."]}, "run_times": {"this_calculation": ["The learned potential PET-MAD, first guess at the structure, which DFT may not use (40 atoms): 28 s on 4 vCPUs (AMD EPYC).", "PBEsol single point (40 atoms, 16 k-points, spin-polarised): 1.7 min on 4 vCPUs (Intel Xeon).", "PBEsol single point, 2 runs (40 atoms): 13 s (96 k-points) and 13 s (90 k-points) on 16 vCPUs (AMD EPYC).", "PBEsol relaxation (40 atoms, 32 k-points, 6 steps): 13 s on 16 vCPUs (AMD EPYC).", "PBEsol single point with band energies, 3 runs (40 atoms, 54 k-points): from 10 s (bands at 6 k-points) to 30 s (bands at 69 k-points) on 16 vCPUs (AMD EPYC), summing to 51 s.", "Together these used 33 vCPU-minutes."]}}